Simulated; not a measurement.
{"material": "amorphous SiO₂/largely crystalline HfO₂ with an oxide layer of 75% P and 25% Pa", "family": "dipole layers between amorphous silica and largely crystalline hafnia", "design": {"dopant": "P", "codopant": "Pa", "share": 25}, "added_cations_1e14_per_cm2": {"P": 5.44, "Pa": 1.81}, "method": "Learned potentials made this structure. NEP89 quenched the two films, and PET-MAD relaxed them, and then, with every mass set to 25 u, melted the middle of the stack at 5000 K, held it at 3200 K for 4.5 ps, cooled it to 1400 K in 9 ps and then to 100 K, and relaxed it. r²SCAN at 500 eV (PAW, Γ point, dipole correction) then relaxed it for up to 12 steps, towards 0.12 eV/Å. Atoms tagged 0 stayed where the potentials put them, and those tagged 2 moved as one body. The undoped stacks' and crystalline oxides' values were calculated beforehand in the DFT code, with the same PAW files. A threshold shift is the vacuum step of a blank, which is the same stack with a layer of HfO₂, less this stack's. In trials with P alone, no chain of bonds joined the silica to the hafnia in 3 of 16 cells. The shift of such a cell is that of two separate faces with the oxide between them, and not of a bonded gate stack.", "check_against_measurements": "This method missed its check: for six elements, differences between mean shifts were 0.32 V off, where 0.25 was allowed and predicting no change gives 0.44. That supports a large change's direction, and not its size. The other quantities are unchecked. No measured shift was compared for P. No measured shift was compared for Pa.", "limits": "There is no silicon channel, gate metal or fixed charge, and the layer was put at the interface by hand. The potentials have no explicit long-range electrostatics. PET-MAD's energies favour large dipoles more than r²SCAN's do, so it probably exaggerates differences between layers. The slab's free faces can set its gap. The melt's height is fixed by an assumed volume for each oxide, which the added thickness mostly repeats.", "note": "This is one small glass. Its step scatters from glass to glass by 0.6 to 1.2 V, depending on the layer, so only the mean of many is a prediction. A state's shares are as the DFT code divides it among the atoms, and another division would give other shares.", "zero_of_the_shifts": "The blank only adds HfO₂ to HfO₂, which should shift nothing, yet its vacuum step lies 0.26 ± 0.05 V from that of the stack with no layer, for an unknown cause. So the zero of these shifts is unsure by about that much, and those from the blank were mostly more negative than the measured ones.", "threshold_shift_of_all_cells_V": {"mean": -0.594, "standard_error": 0.094, "cells": 126, "mean_from_the_stack_with_no_layer": -0.326}, "r2SCAN": {"vacuum_step_hafnia_less_silica_eV": -1.427, "slab_gap_eV": 2.832, "highest_filled_state_shares": {"Si": 0.01, "O": 0.94, "Hf": 0.0, "P": 0.05, "Pa": 0.0}, "lowest_empty_state_shares": {"Si": 0.0, "O": 0.15, "Hf": 0.01, "P": 0.0, "Pa": 0.84}, "threshold_shift_V": 0.055, "largest_force_left_eV_per_angstrom": 0.097, "dopants": {"P": {"effective_coordination_number": 3.82, "oxygen_bond_angstrom": 1.533, "share_of_its_oxygens_on_Si": 0.2, "share_of_its_oxygens_on_Hf": 0.4}, "Pa": {"effective_coordination_number": 5.08, "oxygen_bond_angstrom": 2.148, "share_of_its_oxygens_on_Si": 0.11, "share_of_its_oxygens_on_Hf": 0.56}}, "Si_O_Si_bridges": 45, "oxygens_on_one_Si": 6, "O_O_bonds": 0}, "structure_from_the_learned_potentials": {"cell_angstrom": [10.5, 10.5, 30.0], "elements": "Si Si Si O Si O Si O O O O Si Si Si Si O O Si O Si Si O O Si O Si O O Si O O Si O Si O Si Si O Si Si Si O O O O O O O O Si O O O O Si O O O O O O O O O O O O O O O O O O Hf Hf O O O O O O O O O Hf O O O O O O O O Hf O O O Hf O Hf O O Hf O Hf Hf Hf O O O Hf O O Hf Hf O O Hf O O Hf Hf O O O Hf Hf O O Hf Hf O Hf O O O O Hf Hf O O Hf O O O O O O P O O Pa O O O O O Pa O O P O P O O P O P P O O O", "tags": "1011110001110111010111011010011010000100011100000101010010010000010101112111121121112221222121112212112211222222221122221121211112112121121212211111111111111111111111111111", "positions_angstrom": [[2.917, 7.255, 11.282], [4.583, 10.281, 6.091], [5.49, 6.071, 10.957], [0.984, 0.425, 10.833], [9.812, 8.642, 12.036], [8.192, 3.73, 10.08], [7.96, 3.932, 8.476], [3.571, 0.845, 5.333], [2.392, 4.998, 7.595], [1.46, 8.694, 17.422], [5.827, 6.915, 9.618], [8.327, 6.18, 11.652], [2.43, 1.911, 5.85], [3.621, 2.104, 12.858], [4.826, 3.031, 10.405], [3.258, 0.6, 9.856], [4.439, 0.126, 7.694], [1.167, 7.097, 13.695], [9.932, 1.533, 7.349], [8.685, 3.421, 11.596], [9.946, 0.813, 11.048], [4.386, 6.852, 11.83], [4.771, 2.489, 8.871], [2.497, 10.466, 11.124], [5.132, 4.591, 10.425], [3.667, 1.329, 8.495], [2.945, 6.588, 9.799], [2.744, 3.464, 5.421], [8.448, 7.494, 6.647], [8.677, 7.554, 12.408], [3.053, 0.615, 12.51], [3.612, 7.319, 6.378], [1.857, 6.564, 12.316], [7.721, 10.218, 5.909], [0.664, 5.128, 5.729], [2.115, 6.365, 8.426], [6.062, 6.389, 8.116], [9.871, 2.326, 11.628], [2.249, 4.91, 5.97], [8.604, 1.15, 8.203], [9.87, 1.815, 5.745], [3.56, 2.895, 11.425], [10.323, 8.294, 10.502], [8.669, 6.388, 10.063], [9.361, 3.34, 5.408], [0.924, 1.578, 5.28], [7.606, 2.42, 8.018], [9.434, 7.773, 7.925], [8.337, 8.736, 5.607], [9.879, 7.21, 9.363], [4.711, 6.505, 7.256], [5.213, 2.091, 13.303], [7.852, 10.403, 7.522], [9.383, 10.183, 12.052], [9.651, 4.77, 6.151], [9.295, 4.494, 7.724], [0.613, 6.257, 9.0], [6.132, 10.405, 5.564], [3.072, 6.178, 5.321], [9.133, 4.864, 12.182], [4.128, 8.732, 5.791], [7.008, 7.414, 7.341], [8.808, 6.131, 5.817], [6.715, 4.896, 8.106], [2.352, 7.602, 7.387], [0.404, 8.439, 13.215], [8.712, 0.802, 5.166], [2.695, 8.86, 11.202], [2.51, 1.845, 7.477], [9.058, 0.796, 9.697], [6.776, 5.901, 11.888], [2.147, 7.395, 14.904], [8.673, 1.749, 24.761], [3.373, 7.05, 20.625], [8.331, 10.317, 20.799], [1.963, 5.132, 20.978], [4.538, 1.743, 21.136], [8.642, 3.5, 22.806], [8.052, 2.505, 15.952], [4.502, 3.339, 18.956], [0.988, 8.735, 24.834], [4.351, 8.772, 21.233], [7.376, 6.012, 19.707], [1.796, 3.452, 18.825], [4.797, 5.237, 23.291], [8.676, 8.741, 24.77], [8.64, 10.488, 22.814], [6.888, 0.315, 12.642], [5.917, 3.49, 22.994], [3.427, 1.741, 24.773], [8.645, 6.999, 22.805], [2.006, 1.792, 20.836], [0.672, 6.993, 23.005], [3.182, 3.474, 20.549], [2.9, 2.812, 14.089], [9.649, 5.215, 21.179], [3.428, 8.732, 24.761], [7.386, 6.99, 24.387], [4.196, 1.567, 16.722], [10.053, 5.245, 23.292], [0.562, 3.776, 15.484], [6.627, 3.649, 20.09], [7.381, 3.495, 24.387], [3.393, 6.97, 22.813], [8.608, 7.13, 20.704], [3.159, 10.459, 20.696], [10.053, 8.74, 23.304], [3.387, 10.494, 22.816], [3.388, 3.481, 22.807], [3.426, 5.228, 24.767], [10.053, 1.742, 23.299], [0.986, 1.743, 24.829], [0.983, 5.243, 24.825], [7.384, 10.492, 24.395], [2.238, 6.855, 16.836], [9.911, 8.818, 21.166], [0.665, 3.492, 23.008], [2.137, 10.488, 24.404], [6.237, 8.738, 24.818], [0.666, 10.49, 23.021], [8.467, 3.396, 20.748], [5.84, 5.12, 18.959], [6.232, 5.241, 24.816], [7.983, 0.145, 16.813], [8.673, 5.249, 24.758], [0.645, 5.198, 19.518], [5.845, 1.778, 19.547], [7.363, 8.634, 20.982], [7.263, 1.53, 20.991], [2.136, 6.984, 24.398], [0.412, 8.921, 19.2], [4.325, 0.198, 19.038], [4.796, 1.742, 23.297], [2.018, 8.696, 20.408], [6.234, 1.748, 24.82], [9.806, 1.823, 21.162], [2.37, 6.423, 18.839], [4.804, 8.736, 23.294], [0.442, 1.836, 19.432], [5.912, 10.491, 23.01], [7.686, 2.046, 18.394], [2.137, 3.488, 24.396], [5.918, 6.987, 22.996], [4.553, 5.321, 20.836], [9.822, 3.608, 19.268], [5.866, 6.376, 17.096], [6.933, 10.319, 19.078], [6.516, 4.246, 14.892], [10.35, 5.097, 15.591], [9.757, 0.076, 19.329], [3.16, 5.046, 16.419], [2.669, 3.099, 16.198], [9.976, 1.714, 17.374], [5.969, 1.992, 10.95], [10.232, 6.997, 19.357], [8.542, 8.55, 18.181], [7.52, 2.827, 12.588], [3.075, 10.391, 17.222], [0.069, 5.972, 14.32], [4.955, 7.392, 19.071], [7.503, 9.569, 17.888], [1.758, 0.243, 18.935], [8.499, 1.656, 17.199], [6.211, 8.905, 17.224], [8.813, 4.921, 15.77], [5.274, 7.648, 17.589], [1.79, 1.137, 16.227], [7.442, 4.038, 15.988], [6.448, 1.678, 12.424], [4.0, 8.105, 16.855], [7.026, 4.248, 17.419], [0.378, 5.866, 16.828]]}, "structure_after_r2SCAN": {"cell_angstrom": [10.5, 10.5, 30.0], "elements": "Si Si Si O Si O Si O O O O Si Si Si Si O O Si O Si Si O O Si O Si O O Si O O Si O Si O Si Si O Si Si Si O O O O O O O O Si O O O O Si O O O O O O O O O O O O O O O O O O Hf Hf O O O O O O O O O Hf O O O O O O O O Hf O O O Hf O Hf O O Hf O Hf Hf Hf O O O Hf O O Hf Hf O O Hf O O Hf Hf O O O Hf Hf O O Hf Hf O Hf O O O O Hf Hf O O Hf O O O O O O P O O Pa O O O O O Pa O O P O P O O P O P P O O O", "tags": "1011110001110111010111011010011010000100011100000101010010010000010101112111121121112221222121112212112211222222221122221121211112112121121212211111111111111111111111111111", "positions_angstrom": [[2.976, 7.29, 11.244], [4.583, 10.281, 6.091], [5.558, 6.078, 10.98], [0.993, 0.408, 10.929], [9.863, 8.728, 11.998], [8.201, 3.753, 10.078], [7.96, 3.932, 8.476], [3.571, 0.845, 5.333], [2.392, 4.998, 7.595], [2.115, 9.08, 17.194], [5.834, 6.906, 9.621], [8.4, 6.223, 11.697], [2.43, 1.911, 5.85], [3.639, 2.223, 12.805], [4.886, 3.028, 10.39], [3.23, 0.629, 9.856], [4.439, 0.126, 7.694], [1.299, 7.34, 13.61], [9.932, 1.533, 7.349], [8.718, 3.454, 11.584], [9.956, 0.844, 11.05], [4.407, 6.819, 11.828], [4.771, 2.489, 8.871], [2.53, 10.503, 11.157], [5.297, 4.56, 10.492], [3.667, 1.329, 8.495], [2.979, 6.613, 9.771], [2.744, 3.464, 5.421], [8.448, 7.494, 6.647], [8.844, 7.566, 12.459], [3.097, 0.703, 12.526], [3.612, 7.319, 6.378], [1.851, 6.653, 12.244], [7.721, 10.218, 5.909], [0.664, 5.128, 5.729], [2.115, 6.365, 8.426], [6.062, 6.389, 8.116], [9.907, 2.362, 11.609], [2.249, 4.91, 5.97], [8.604, 1.15, 8.203], [9.87, 1.815, 5.745], [3.573, 2.942, 11.346], [10.341, 8.371, 10.459], [8.701, 6.431, 10.1], [9.361, 3.34, 5.408], [0.924, 1.578, 5.28], [7.606, 2.42, 8.018], [9.434, 7.773, 7.925], [8.337, 8.736, 5.607], [9.893, 7.241, 9.367], [4.711, 6.505, 7.256], [5.23, 2.226, 13.275], [7.852, 10.403, 7.522], [9.302, 10.228, 12.014], [9.651, 4.77, 6.151], [9.295, 4.494, 7.724], [0.625, 6.275, 9.022], [6.132, 10.405, 5.564], [3.072, 6.178, 5.321], [9.186, 4.881, 12.181], [4.128, 8.732, 5.791], [7.008, 7.414, 7.341], [8.808, 6.131, 5.817], [6.715, 4.896, 8.106], [2.352, 7.602, 7.387], [0.538, 8.675, 13.119], [8.712, 0.802, 5.166], [2.807, 8.906, 11.21], [2.51, 1.845, 7.477], [9.091, 0.818, 9.687], [6.838, 6.029, 11.928], [2.415, 7.646, 14.694], [9.25, 2.151, 24.498], [3.959, 7.462, 20.368], [8.908, 10.712, 20.536], [2.516, 5.487, 20.684], [5.106, 2.115, 20.89], [9.22, 3.901, 22.544], [8.532, 2.888, 15.719], [5.038, 3.734, 18.77], [1.566, 9.137, 24.572], [4.946, 9.176, 20.958], [7.971, 6.369, 19.412], [2.355, 3.806, 18.445], [5.374, 5.639, 23.028], [9.254, 9.143, 24.508], [9.217, 10.89, 22.552], [6.841, 0.355, 12.784], [6.494, 3.892, 22.732], [4.004, 2.143, 24.51], [9.223, 7.401, 22.542], [2.563, 2.207, 20.559], [1.25, 7.395, 22.743], [3.737, 3.864, 20.327], [2.971, 3.04, 13.993], [10.22, 5.609, 20.909], [4.006, 9.134, 24.498], [7.964, 7.392, 24.124], [4.639, 1.98, 16.491], [10.63, 5.647, 23.029], [0.92, 4.156, 15.411], [7.195, 4.049, 19.852], [7.959, 3.896, 24.124], [3.971, 7.372, 22.55], [9.17, 7.514, 20.432], [3.75, 10.851, 20.444], [10.63, 9.142, 23.041], [3.965, 10.896, 22.553], [3.966, 3.883, 22.544], [4.004, 5.63, 24.504], [10.631, 2.144, 23.036], [1.563, 2.145, 24.566], [1.561, 5.645, 24.562], [7.962, 10.894, 24.132], [2.832, 7.202, 16.587], [10.483, 9.22, 20.9], [1.242, 3.894, 22.746], [2.715, 10.89, 24.142], [6.815, 9.14, 24.556], [1.244, 10.892, 22.758], [9.05, 3.79, 20.487], [6.369, 5.51, 18.745], [6.809, 5.643, 24.554], [8.509, 0.55, 16.558], [9.251, 5.651, 24.495], [1.197, 5.599, 19.219], [6.417, 2.19, 19.311], [7.943, 9.028, 20.711], [7.832, 1.927, 20.743], [2.714, 7.386, 24.135], [1.022, 9.307, 18.975], [4.902, 0.582, 18.771], [5.374, 2.144, 23.034], [2.597, 9.074, 20.212], [6.812, 2.149, 24.557], [10.38, 2.209, 20.885], [2.948, 6.821, 18.597], [5.382, 9.138, 23.032], [1.008, 2.202, 19.15], [6.489, 10.893, 22.748], [8.28, 2.459, 18.178], [2.714, 3.89, 24.133], [6.496, 7.389, 22.733], [5.133, 5.733, 20.604], [10.408, 3.99, 19.008], [6.559, 6.783, 16.86], [7.498, 10.725, 18.821], [7.318, 4.785, 14.543], [10.723, 5.457, 15.656], [10.346, 0.451, 19.058], [3.672, 5.394, 16.168], [3.034, 3.471, 16.096], [10.508, 2.103, 17.101], [5.971, 1.924, 10.95], [10.806, 7.408, 19.118], [9.072, 8.935, 17.908], [7.544, 2.833, 12.548], [3.661, 10.756, 16.987], [0.195, 6.339, 14.385], [5.503, 7.775, 18.773], [8.044, 9.964, 17.63], [2.364, 0.588, 18.726], [9.034, 2.046, 16.951], [6.733, 9.334, 16.97], [9.259, 5.266, 16.145], [5.873, 8.019, 17.298], [2.266, 1.496, 16.188], [7.902, 4.405, 15.811], [6.456, 1.708, 12.437], [4.596, 8.412, 16.524], [7.12, 4.414, 17.096], [0.942, 6.206, 16.805]]}, "run_times": ["melt and quench of 2 cells with the learned potential PET-MAD, 64 runs (172 atoms): 2,131 to 17,304 s each on 4 vCPUs (AMD EPYC, Intel Xeon).", "r²SCAN relaxation, 128 runs (172 atoms): 285 to 2,963 s each on 16 vCPUs (AMD EPYC, Intel Xeon).", "HSE06 single point, 4 runs (172 atoms): 396 to 627 s each on 16 vCPUs (AMD EPYC)."]}